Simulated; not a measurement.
{"formula": "HfFeAl", "space_group": "Amm2", "property": "Bader charges", "method": {"name": "r²SCAN, with Bader's analysis of the density", "program": "our DFT code", "known_error": "In our tests on over 100 crystals, our DFT code's and VASP's mean charges of an element differed by 0.01 e in the median, and by about 0.3 e at most, in perchlorates, where our DFT code's match a calculation with all the electrons."}, "notes": ["Sites are numbered by element in the order of the structure's list, and are given only where an element's atoms differ by 0.05 e or more.", "A range is over the atoms of one site, which the magnetic order or its distortion makes unlike.", "A Bader charge is not an oxidation state: in a salt it's usually smaller, and in an alloy it also counts how the atoms share the space.", "Our own script averages the atoms' charges, and gives any maximum of the density on a bond between two like atoms of a non-metal or metalloid to those atoms.", "Electrons between the atoms, as in an electride, count as an atom's unless the density has a maximum there.", "The values leave out spin–orbit coupling.", "The remaining notes are on the crystal's structure and ground state.", "r²SCAN puts the magnetic metals Cr, Fe and Co too low in energy beside many of their compounds, so one that has been made can seem unstable, most of all where that element is among its competing phases.", "r²SCAN can give a metal moments that are too large, or that the real one lacks, and can choose the wrong order."], "caution": "The crystal's structure or ground state is in some doubt; see the notes after the results.", "structure": {"cell": {"a": 8.354, "b": 5.115, "c": 8.792}, "sites": [["Hf", "4c", 0.1792, 0, 0], ["Hf", "4c", 0.3051, 0, 0.3346], ["Fe", "2a", 0, 0, 0.4987], ["Fe", "2b", 0.5, 0, 0.8356], ["Fe", "4d", 0, 0.2392, 0.2571], ["Al", "4c", 0.2406, 0, 0.6745], ["Al", "4e", 0.5, 0.2447, 0.08]], "relaxed_in": "r²SCAN", "starting_structure": "a calculated one from the Materials Project"}, "values": {"mean_charges_e": {"Hf": 1.17, "Fe": -1.27, "Al": 0.1}, "charges_of_unlike_sites_e": {"Fe1": -0.94, "Fe2": -2.02, "Fe3": -1.06, "Al1": {"from": 0.29, "to": 0.37}, "Al2": -0.14}, "mean_basin_volumes_Å3": {"Hf": 15.5, "Fe": 17.6, "Al": 13.8}}, "ground_state": {"method": "r²SCAN", "program": "our DFT code", "energy_above_hull_meV_per_atom": 9, "magnetic_order": "antiferromagnetic", "kind_of_order_is_decided_in_this_method": false}, "notes_on_the_results": {"notes": ["The remaining notes are on the crystal's structure and ground state.", "Learned potentials relaxed some other structures of this formula and put them higher, and DFT didn't calculate them, so one may still be lower.", "The magnetic order is undecided, since the lowest states are too close to rank with confidence.", "In its magnetic order, a distortion shifts atoms by up to 0.01 Å, which is averaged out in the structure that is given."]}, "run_times": {"this_property": ["Our DFT code, r²SCAN single point with Bader charges (24 atoms, 256 k-points, spin-polarised): 5.7 min on 16 vCPUs (AMD EPYC)."]}}